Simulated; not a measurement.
{"formula": "Ag2ZnGeS4", "space_group": "Pmn2_1", "property": "Bader charges", "method": {"name": "r²SCAN, with Bader's analysis of the density", "program": "our DFT code", "known_error": "In our tests on over 100 crystals, our DFT code's and VASP's mean charges of an element differed by 0.01 e in the median, and by about 0.3 e at most, in perchlorates, where our DFT code's match a calculation with all the electrons."}, "notes": ["A Bader charge is not an oxidation state: in a salt it's usually smaller, and in an alloy it also counts how the atoms share the space.", "Our own script averages the atoms' charges, and gives any maximum of the density on a bond between two like atoms of a non-metal or metalloid to those atoms.", "The remaining notes are on the crystal's structure and ground state.", "r²SCAN puts Cu's and Ag's filled d levels too high, so such a compound's gap is typically 0.6 to 1.1 eV too narrow, and can close."], "caution": "The crystal's structure or ground state is in some doubt; see the notes after the results.", "structure": {"cell": {"a": 7.454, "b": 7.086, "c": 6.503}, "sites": [["Ag", "4b", 0.242, 0.1668, 0], ["Zn", "2a", 0, 0.3572, 0.4791], ["Ge", "2a", 0, 0.6607, 0.9846], ["S", "2a", 0, 0.3774, 0.8408], ["S", "2a", 0, 0.6516, 0.3269], ["S", "4b", 0.2446, 0.823, 0.8866]], "relaxed_in": "r²SCAN", "starting_structure": "a calculated one from the Alexandria database"}, "values": {"mean_charges_e": {"Ag": 0.45, "Zn": 0.98, "Ge": 1.43, "S": -0.83}, "mean_basin_volumes_Å3": {"Ag": 21.8, "Zn": 13.3, "Ge": 13.0, "S": 25.4}}, "ground_state": {"method": "r²SCAN", "program": "our DFT code", "energy_above_hull_meV_per_atom": 13, "magnetic_order": "none"}, "notes_on_the_results": {"notes": ["The remaining notes are on the crystal's structure and ground state.", "The crystal lies 13 meV per atom above another structure of this formula, one from the Materials Project in space group I-4."]}, "run_times": {"this_property": ["Our DFT code, r²SCAN single point with Bader charges (16 atoms, 120 k-points): 45 s on 4 vCPUs (AMD EPYC)."]}}